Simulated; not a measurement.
{"formula": "Sr3Rh3As2", "space_group": "Pnma", "property": "relaxed structure and formation energy", "method": {"name": "r²SCAN", "program": "dft", "known_error": "On compounds other than oxides and halides in our tests, it missed measured formation enthalpies by 0.06 eV per atom and volumes by 1.6% on average. Its competing phases and elements may have used any of our builds. Put on one zero, their energies agreed within 0.13 meV per atom in nine of ten, but about one magnetic run in fifty ended in another state."}, "notes": ["A learned potential took the relaxation's first steps, and DFT finished it. No distortion of lower symmetry was looked for, except any that an order of spins or orbitals brings, so the crystal may be unstable against one.", "The hull is built from a list of measured and predicted phases of these elements, in the same method. Most of those were relaxed by a learned potential and then loosely by DFT, which in a few left the potential's cell as it was.", "In our tests the cohesive energies of 22 transition metals missed by 0.4 eV per atom on average, and a compound carries its elements' errors in proportion.", "The states at the Fermi level are averaged over about 0.1 eV.", "A label such as Sr1 counts that element's sites, in the structure's order.", "The formation energy is relative to fcc Sr (ferromagnetic in r²SCAN, unlike the real metal; the moments lower that metal by about 8 meV per Sr atom), fcc Rh and black As (not its usual form).", "Our list of phases has no other structure of this formula, so none was compared."], "structure": {"cell": {"a": 7.998, "b": 15.167, "c": 5.965}, "sites": [["Sr", "4c", 0.1591, 0.25, 0.0954], ["Sr", "8d", 0.0162, 0.1078, 0.6338], ["Rh", "4c", 0.3159, 0.25, 0.5316], ["Rh", "8d", 0.1435, 0.0382, 0.1099], ["As", "8d", 0.1434, 0.596, 0.8734]], "relaxed_in": "r²SCAN", "before_relaxation": {"source": "a calculated one from the Alexandria database", "space_group": "Pnma", "cell": {"a": 8.036, "b": 15.278, "c": 6.006}, "sites": [["Sr", "4c", 0.1616, 0.25, 0.0958], ["Sr", "8d", 0.0172, 0.1079, 0.633], ["Rh", "4c", 0.3154, 0.25, 0.539], ["Rh", "8d", 0.1465, 0.038, 0.1085], ["As", "8d", 0.1413, 0.597, 0.8733]]}}, "values": {"formation_energy_eV_per_atom": -0.808, "energy_above_hull_meV_per_atom": 42, "cohesive_energy_eV_per_atom": 4.24, "band_gap_eV": 0.0, "states_at_fermi_level_per_eV_per_atom": 0.36, "unenhanced_sommerfeld_coefficient_mJ_per_K2_per_mol_of_atoms": 0.84, "density_g_per_cm3": 6.62, "volume_Å3_per_atom": 22.61, "magnetic_order": "none", "dimensions_of_bonding": 3, "is_polar": false, "nearest_neighbours_Å": {"Rh–As": 2.46, "Sr–Rh": 2.85}, "neighbours": {"Sr1": "5 Rh at 2.85 to 3.59 Å, 4 As (2 at 3.27 and 2 at 3.37 Å) and 4 Sr (2 at 3.68 and 2 at 3.83 Å)", "Sr2": "7 Rh at 2.98 to 3.51 Å, 4 As at 3.14 to 3.55 Å and 3 Sr (1 at 3.65, 1 at 3.68 and 1 at 3.83 Å)", "Rh1": "2 As at 2.54 Å (134° apart) and 7 Sr (2 at 2.85 to 2.89 and 5 at 3.28 to 3.59 Å)", "Rh2": "3 As (1 at 2.46 and 2 at 2.48 Å), 1 Rh at 2.89 Å and 6 Sr at 2.98 to 3.51 Å [RhAs₃ trigonal plane]", "As": "4 Rh (1 at 2.46, 2 at 2.48 and 1 at 2.54 Å) and 5 Sr at 3.14 to 3.37 Å"}, "lowest_mixture_of_other_formulas": [{"formula": "SrRhAs", "space_group": "P2_13", "share_of_atoms": 0.562, "formation_energy_eV_per_atom": -0.998, "structure_is_from": "OQMD"}, {"formula": "SrRh2", "space_group": "Fd-3m", "share_of_atoms": 0.281, "formation_energy_eV_per_atom": -0.278, "structure_is_from": "the Materials Project"}, {"formula": "Sr3As2", "space_group": "Pnma", "share_of_atoms": 0.156, "formation_energy_eV_per_atom": -1.347, "structure_is_by_analogy": true}], "energy_above_that_mixture_meV_per_atom": 42}, "notes_on_the_results": {"notes": ["Through its 4 As, Sr1 shares edges with 4 Sr and 4 Rh, and corners with 12 Sr (Sr–As–Sr 68 to 128°) and 8 Rh. Through its 4 As, Sr2 shares edges with 3 Sr and 4 Rh, and corners with 14 Sr (Sr–As–Sr 68 to 142°) and 8 Rh. Through its 2 As, Rh1 shares edges with 2 Sr, and corners with 8 Sr and 6 Rh (Rh–As–Rh 116 to 123°). Through its 3 As, Rh2 shares edges with 5 Sr and 1 Rh, and corners with 8 Sr and 7 Rh (Rh–As–Rh 94 to 123°).", "No lower state came from starting with parallel or opposed spins."]}, "run_times": {"relaxation_and_ground_state": ["The learned potential PET-MAD, first guess at the structure, which DFT may not use (32 atoms): 10 s on 4 vCPUs (AMD EPYC).", "r²SCAN single point, 13 runs: from 20 s (32 atoms, 48 k-points, light settings) to 2.3 min (64 atoms, 32 k-points, spin-polarised, light settings) on 16 vCPUs (Intel Xeon), summing to 12 min.", "r²SCAN relaxation (32 atoms, 60 k-points, 5 steps): 51 s on 16 vCPUs (Intel Xeon).", "r²SCAN single point with band energies (32 atoms, 60 k-points, bands at 84 k-points): 74 s on 16 vCPUs (Intel Xeon).", "Together these used 3.7 vCPU-hours."]}}